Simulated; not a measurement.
{"formula": "ScRhBi2", "space_group": "P4/nmm", "property": "magnetic moments under pressure", "method": {"name": "r²SCAN, from cells of slightly less and more volume with the shape and atoms relaxed, at 0 K", "program": "dft", "known_error": "In our tests of r²SCAN on three strongly magnetic metals, the net moment's fall with pressure was within 12% of the measured one in two of them, but three times too small in YFe₂, and in 29 crystals whose d ln m/d ln V was 1 or more, another meta-GGA found no magnetic order in half, and typically differed by a factor of two in the rest."}, "notes": ["The values leave out spin–orbit coupling."], "caution": "Some of these results are doubtful; see the notes after them.", "structure": {"origin_choice": 2, "cell": {"a": 4.492, "c": 9.144}, "sites": [["Sc", "2c", 0.25, 0.25, 0.2098], ["Rh", "2a", 0.75, 0.25, 0], ["Bi", "2b", 0.75, 0.25, 0.5], ["Bi", "2c", 0.25, 0.25, 0.823]], "relaxed_in": "r²SCAN", "starting_structure": "a calculated one from the Alexandria database"}, "values": {"log_moment_slope_with_log_volume": null, "hydrostatic_bulk_modulus_GPa": 73.4}, "ground_state": {"method": "r²SCAN", "program": "dft", "energy_above_hull_meV_per_atom": 136, "magnetic_order": "antiferromagnetic", "kind_of_order_is_decided_in_this_method": false}, "notes_on_the_results": {"notes": ["With 2% less and more volume (steps of 0.02 in ln V), and the shape and atoms relaxed, in the same magnetic order, the pressure changes by +1.55 and −1.39 GPa, which is a bulk modulus of 73.4 GPa. Each 1% of volume changes a by 0.29% and c by 0.42%.", "The moments are too weak for a slope, at 0.044 μB per atom. From the squeezed cell to the stretched one, the integral of the spin density's size is 0.041, 0.044 and 0.045 μB per atom.", "Its elastic constants didn't settle whether the structure is mechanically stable, and these results are for it with its symmetry kept.", "The remaining notes are on the crystal's structure and ground state.", "The magnetic order is undecided, since the lowest states are too close to rank with confidence. DFT often gives a metal weak moments that the real one lacks, so this one's may not be real."]}, "run_times": {"this_property": ["r²SCAN relaxation in a fixed cell, 8 runs (16 atoms, 240 k-points, spin-polarised): from 84 s (3 steps) to 1.9 min (4 steps) on 16 vCPUs (Intel Xeon), summing to 13 min."]}}